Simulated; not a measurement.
{"material": "Pbcn Mo₂C(010) on Pnma GeSe(100)", "family": "metals on semiconductors and insulators", "design": {"substrate": "GeSe", "film": "Mo2C", "fit": 1}, "method": "One abrupt interface between two stoichiometric slabs in vacuum, at 0 K, with the film strained to the substrate. Indices are on the axes of each space group's standard setting. Each crystal was relaxed beforehand in r²SCAN+rVV10 in VASP. The learned potential PET-MAD ranked its faces and endings, and with D3 chose the arrangement, and but for magnetic metals and some other magnets set the film's thinning and inner displacements and each slab's far face, which DFT holds as they are. r²SCAN+rVV10 in our DFT code (PAW, 480 eV, dipole correction) relaxed up to 6 Å on each side of the interface, and the same atoms of each slab alone, for up to three pairs of endings. The values are those of the pair whose joined cell has the lowest energy in that DFT, once their unlike far faces are allowed for. The joined cells have the same atoms, and what one far face costs more than another is taken from single points of the same method, on slabs as wide as one repeat of the ending, which have those far faces, as the potential relaxed them, under the same top. Band edges are those of the unstrained bulk crystals in HSE06, plus any spin–orbit shift, lined up by the atoms' potentials in each slab's middle, and followed to the interface along any field there. The spin–orbit shifts of GeSe are from r²SCAN in VASP.", "check_against_measurements": {"summary": "The barriers were compared with published measurements on 249 pairs, whatever face was measured and with a pair's two barriers related by its measured gap, and were 0.45 eV off for electrons and 0.53 for holes (root mean square), with the largest misses on wide gaps. Their differences between two substrates under one metal beat predicting none, though for electrons only narrowly without the gaps of over 5 eV, but those between two metals on one substrate didn't: they were 0.44 eV off against 0.38, though 70% of those measured at 0.2 eV or more had the right sign. The works were compared with those of 62 pairs, mostly from liquid drops on ceramics or glass and then raised by 28% (the median by which the solid metals' calculated surface energies exceed their liquids' measured surface tensions), and were 0.76 J/m² too high on average, most of all on nitrides, SiC and diamond, and their differences were worse than predicting none (1.04 against 0.54 J/m²). The dipole is unchecked. Where two metals' barriers were calculated to differ by 0.65 eV or more, the measured difference was typically a third of that, so a ranking of metals is the calculation's, and may not hold in real contacts. The 25 electron barriers that were calculated at 0.6 eV or less, with 1.5 eV or more for holes, were 0.5 eV too low on average. About a fifth of the library was added after this comparison: most of its magnets, ordered alloys and semimetals, every crystal of over 24 atoms, and those with Pr, Nd or a noble gas. Eleven electron barriers with those metals, seven of them Cr's, were then 0.77 eV off, or 0.43 without Cr on BN, which was 2.2 eV too low. Three more were stopped unfinished.", "properties": {"electron barrier": {"bar": "missed, with an error in a change of substrate of 0.63 eV, against a bar of 0.40 and 1.31 for predicting no change", "least_change_taken_as_resolved": "0.65 eV"}, "hole barrier": {"bar": "missed, with an error in a change of substrate of 0.80 eV, against a bar of 0.40 and 1.71 for predicting no change", "least_change_taken_as_resolved": "0.8 eV"}}, "failed": {"a barrier's change between two metals on one substrate": "an error of 0.44 eV, against a bar of 0.40 and 0.38 for predicting no change", "work of separation": "an error in a change of 1.04 J/m², against a bar of 0.45 and 0.54 for predicting no change"}}, "known_limit": "Against measurements of liquid metals on crystals with a gap, this method's works of separation did worse than predicting no change. They are those of ideal, clean faces, and can be many times the measured ones, above all on diamond, SiC and nitrides.", "warnings": ["Nothing tests how far the two crystals would react in time, or whether this interface could be grown. Other faces, endings or oxygen contents can give very different values."], "caution": "Some of these results are doubtful; see the notes after them.", "substrate": {"formula": "GeSe", "space_group": "Pnma", "lattice_lengths_A": [10.904, 3.785, 4.571], "face": "(100)", "cells_in_the_ending": 1, "outer_planes_before_relaxing": "GeSe, GeSe at 2.6 Å", "on_the_relaxed_bare_face": "each element's outermost atom lies at a depth of 0.0 Å for Ge and 0.2 Å for Se", "hse06_gap_eV": 1.33, "r2scan_rvv10_gap_without_spin_orbit_coupling_eV": 1.04, "spin_orbit_coupling_included": true, "bare_ionisation_energy_eV": 4.96, "bare_electron_affinity_eV": 3.63}, "film": {"formula": "Mo2C", "space_group": "Pbcn", "lattice_lengths_A": [4.721, 6.046, 5.207], "face": "(010)", "cells_in_the_ending": 1, "outer_planes_before_relaxing": "Mo₂C, Mo₂C at 1.5 Å", "on_the_relaxed_bare_face": "each element's outermost atom lies at a depth of 0.0 Å for C and 0.3 Å for Mo", "note": "The lattice lengths are the unstrained crystal's, and the bare levels the strained film's.", "bare_work_function_eV": 4.26}, "fit": "3 cells of Mo₂C(010) on 4 of GeSe(100), with [100] along [001], in 69.2 Å² and 152 atoms; the film is strained by −3.1% and −3.2% in the plane and +3.5% along its normal", "values": {"electron_barrier_eV": 0.1, "hole_barrier_eV": 1.23, "work_of_separation_J_per_m2": 2.13, "shortest_distance_across_A": 2.0, "interface_dipole_eV": 0.53}, "standard_errors": {"electron_barrier_eV": 0.2, "hole_barrier_eV": 0.2, "interface_dipole_eV": 0.2}, "definitions": {"electron_barrier_eV": "The substrate's conduction edge less the Fermi level.", "hole_barrier_eV": "The Fermi level less the substrate's valence edge.", "work_of_separation_J_per_m2": "The energy to part the interface into two relaxed slabs, with the film still strained.", "shortest_distance_across_A": "The shortest distance between an atom of the substrate and one of the film.", "interface_dipole_eV": "How far joining raises the film's levels against the substrate's, from where a common vacuum level puts them.", "standard_errors": "Rough allowances for tied endings, a field in a slab, charge in r²SCAN's bands or a semimetal's gap on the k-mesh. They aren't statistical, and leave out the method's own error."}, "search": ["the learned potential PET-MAD, with D3's dispersion, relaxed 32 placings of 2 pairs of endings, and has a work of separation of 2.21 J/m² for this one", "GeSe ends, before relaxing and in one cell of its face, in GeSe, GeSe at 2.6 Å", "Mo₂C ends, before relaxing and in one cell of its face, in Mo₂C, Mo₂C at 1.5 Å"], "other_endings": ["in the same DFT with Mo₂C ending in another arrangement of the same planes, which ranks 0.13 J/m² behind: electron barrier 0.44 eV, hole barrier 0.89 eV, dipole +0.39 eV and work of separation 2.20 J/m², with a bare work function of 4.47 eV for Mo₂C and C–Ge nearest across (its joined cell's furthest atom, of Ge, moved 1.41 Å; less sure, for a rearranged joined cell)"], "bonding": "shortest distance across 2.00 Å (C–Ge, the film's atom first); contacts within 1.17 times their covalent radii and 0.7 Å of both atoms' shortest: C–Ge 2.9 per nm² at 2.00–2.03 Å, Mo–Ge 7.2 per nm² at 2.51–2.85 Å, Mo–Se 11.6 per nm² at 2.56–2.77 Å", "structure": {"cell_A": [[0.0, 4.571, 0.0], [-15.142, 0.0, 0.0], [0.0, 0.0, 51.2]], "symbols": "Ge Se Se Ge Ge Se Se Ge Ge Se Se Ge Ge Se Se Ge Ge Se Se Ge Ge Se Se Ge Ge Se Se Ge Ge Se Se Ge Ge Se Se Ge Ge Se Se Ge Ge Se Se Ge Ge Se Se Ge Ge Se Se Ge Ge Se Se Ge Ge Se Se Ge Ge Se Se Ge Ge Se Se Ge Ge Se Se Ge Ge Se Se Ge Ge Se Se Ge C Mo Mo Mo Mo C C Mo Mo Mo Mo C C Mo Mo Mo Mo C C Mo Mo Mo Mo C C Mo Mo Mo Mo C C Mo Mo Mo Mo C C Mo Mo Mo Mo C C Mo Mo Mo Mo C C Mo Mo Mo Mo C C Mo Mo Mo Mo C C Mo Mo Mo Mo C C Mo Mo Mo Mo C", "substrate_atoms": 80, "positions_from_the_learned_potential_A": [[-8.52, 2.82, 6.74], [-10.41, 4.54, 6.95], [-8.52, 2.26, 9.21], [-10.41, 0.55, 9.43], [-8.52, 4.04, 12.26], [-10.41, 2.34, 12.52], [-8.52, 0.05, 14.75], [-10.41, 1.75, 15.02], [-8.52, 2.82, 17.71], [-10.41, 4.52, 17.98], [-8.52, 2.23, 20.2], [-10.41, 0.53, 20.47], [-8.52, 4.04, 23.16], [-10.41, 2.34, 23.43], [-8.52, 0.05, 25.66], [-10.41, 1.75, 25.92], [-8.36, 3.27, 28.12], [-10.43, 0.14, 28.87], [-9.01, 2.61, 31.42], [-10.47, 0.69, 31.32], [-4.74, 2.82, 6.74], [-6.63, 4.54, 6.95], [-4.73, 2.26, 9.21], [-6.63, 0.55, 9.43], [-4.73, 4.04, 12.26], [-6.62, 2.34, 12.52], [-4.73, 0.05, 14.75], [-6.62, 1.75, 15.02], [-4.73, 2.82, 17.71], [-6.62, 4.52, 17.98], [-4.73, 2.23, 20.2], [-6.62, 0.53, 20.47], [-4.73, 4.04, 23.16], [-6.62, 2.34, 23.43], [-4.73, 0.05, 25.66], [-6.62, 1.75, 25.92], [-4.78, 3.16, 28.73], [-6.66, 0.19, 29.07], [-4.15, 2.93, 31.51], [-6.3, 1.27, 32.16], [-0.95, 2.82, 6.74], [-2.84, 4.54, 6.95], [-0.95, 2.26, 9.21], [-2.84, 0.55, 9.43], [-0.95, 4.04, 12.26], [-2.84, 2.34, 12.52], [-0.95, 0.05, 14.75], [-2.84, 1.75, 15.02], [-0.95, 2.82, 17.71], [-2.84, 4.52, 17.98], [-0.95, 2.23, 20.2], [-2.84, 0.53, 20.47], [-0.95, 4.04, 23.16], [-2.84, 2.34, 23.43], [-0.95, 0.05, 25.66], [-2.84, 1.75, 25.92], [-1.09, 3.26, 27.99], [-2.88, 0.26, 28.67], [-0.51, 2.15, 31.42], [-2.38, 0.14, 31.54], [-12.31, 2.82, 6.74], [-14.2, 4.54, 6.95], [-12.3, 2.26, 9.21], [-14.2, 0.55, 9.43], [-12.3, 4.04, 12.26], [-14.2, 2.34, 12.52], [-12.3, 0.05, 14.75], [-14.2, 1.75, 15.02], [-12.3, 2.82, 17.71], [-14.2, 4.52, 17.98], [-12.3, 2.23, 20.2], [-14.2, 0.53, 20.47], [-12.3, 4.04, 23.16], [-14.2, 2.34, 23.43], [-12.3, 0.05, 25.66], [-14.2, 1.75, 25.92], [-12.28, 2.98, 28.65], [-14.18, 0.1, 28.95], [-12.33, 2.43, 31.49], [-14.19, 4.14, 31.39], [-4.77, 2.4, 44.46], [-8.29, 3.63, 44.09], [-6.29, 1.18, 44.09], [-3.92, 1.2, 42.8], [-5.62, 3.61, 42.8], [-7.29, 2.4, 42.83], [-4.77, 0.11, 41.19], [-6.47, 1.28, 41.2], [-8.12, 3.53, 41.2], [-5.61, 3.53, 39.66], [-3.93, 1.28, 39.66], [-7.3, 0.12, 39.67], [-4.78, 2.41, 38.09], [-8.14, 3.57, 38.09], [-6.46, 1.24, 38.09], [-3.94, 1.24, 36.58], [-5.62, 3.57, 36.56], [-7.3, 2.4, 36.58], [-4.78, 0.14, 34.96], [-6.46, 1.3, 35.0], [-8.15, 3.52, 35.01], [-5.65, 3.58, 33.48], [-3.83, 1.36, 33.57], [-7.34, 0.05, 33.42], [-14.86, 2.4, 44.46], [-3.24, 3.63, 44.09], [-1.25, 1.18, 44.09], [-14.01, 1.2, 42.8], [-0.57, 3.61, 42.8], [-2.24, 2.4, 42.83], [-14.87, 0.11, 41.19], [-1.42, 1.28, 41.2], [-3.07, 3.53, 41.2], [-0.56, 3.53, 39.66], [-14.03, 1.28, 39.66], [-2.25, 0.12, 39.67], [-14.85, 2.39, 38.08], [-3.1, 3.58, 38.1], [-1.39, 1.23, 38.1], [-14.02, 1.23, 36.52], [-0.54, 3.56, 36.57], [-2.24, 2.4, 36.62], [-14.86, 0.11, 34.92], [-1.38, 1.29, 35.05], [-3.11, 3.52, 35.08], [-0.73, 3.47, 33.59], [-13.98, 1.2, 33.29], [-2.27, 0.13, 33.55], [-9.81, 2.4, 44.46], [-13.34, 3.63, 44.09], [-11.34, 1.18, 44.09], [-8.97, 1.2, 42.8], [-10.66, 3.61, 42.8], [-12.34, 2.4, 42.83], [-9.82, 0.11, 41.19], [-11.51, 1.28, 41.2], [-13.17, 3.53, 41.2], [-10.66, 3.53, 39.66], [-8.98, 1.28, 39.66], [-12.34, 0.12, 39.67], [-9.83, 2.41, 38.08], [-13.17, 3.57, 38.07], [-11.5, 1.23, 38.07], [-9.0, 1.25, 36.56], [-10.66, 3.57, 36.52], [-12.34, 2.4, 36.55], [-9.83, 0.12, 34.93], [-11.53, 1.25, 34.98], [-13.17, 3.54, 34.98], [-10.7, 3.62, 33.24], [-8.84, 1.32, 33.6], [-12.35, 0.11, 33.45]], "relaxed_positions_A": [[-8.52, 2.82, 6.74], [-10.41, 4.54, 6.95], [-8.52, 2.26, 9.21], [-10.41, 0.55, 9.43], [-8.52, 4.04, 12.26], [-10.41, 2.34, 12.52], [-8.52, 0.05, 14.75], [-10.41, 1.75, 15.02], [-8.52, 2.82, 17.71], [-10.41, 4.52, 17.98], [-8.52, 2.23, 20.2], [-10.41, 0.53, 20.47], [-8.52, 4.04, 23.16], [-10.41, 2.34, 23.43], [-8.52, 0.05, 25.66], [-10.41, 1.75, 25.92], [-8.39, 3.23, 28.19], [-10.43, 0.11, 28.84], [-8.97, 2.64, 31.41], [-10.45, 0.74, 31.35], [-4.74, 2.82, 6.74], [-6.63, 4.54, 6.95], [-4.73, 2.26, 9.21], [-6.63, 0.55, 9.43], [-4.73, 4.04, 12.26], [-6.62, 2.34, 12.52], [-4.73, 0.05, 14.75], [-6.62, 1.75, 15.02], [-4.73, 2.82, 17.71], [-6.62, 4.52, 17.98], [-4.73, 2.23, 20.2], [-6.62, 0.53, 20.47], [-4.73, 4.04, 23.16], [-6.62, 2.34, 23.43], [-4.73, 0.05, 25.66], [-6.62, 1.75, 25.92], [-4.78, 3.1, 28.74], [-6.66, 0.15, 29.03], [-4.13, 2.91, 31.48], [-6.31, 1.22, 32.11], [-0.95, 2.82, 6.74], [-2.84, 4.54, 6.95], [-0.95, 2.26, 9.21], [-2.84, 0.55, 9.43], [-0.95, 4.04, 12.26], [-2.84, 2.34, 12.52], [-0.95, 0.05, 14.75], [-2.84, 1.75, 15.02], [-0.95, 2.82, 17.71], [-2.84, 4.52, 17.98], [-0.95, 2.23, 20.2], [-2.84, 0.53, 20.47], [-0.95, 4.04, 23.16], [-2.84, 2.34, 23.43], [-0.95, 0.05, 25.66], [-2.84, 1.75, 25.92], [-1.04, 3.22, 28.03], [-2.88, 0.2, 28.65], [-0.55, 2.16, 31.41], [-2.36, 0.15, 31.52], [-12.31, 2.82, 6.74], [-14.2, 4.54, 6.95], [-12.3, 2.26, 9.21], [-14.2, 0.55, 9.43], [-12.3, 4.04, 12.26], [-14.2, 2.34, 12.52], [-12.3, 0.05, 14.75], [-14.2, 1.75, 15.02], [-12.3, 2.82, 17.71], [-14.2, 4.52, 17.98], [-12.3, 2.23, 20.2], [-14.2, 0.53, 20.47], [-12.3, 4.04, 23.16], [-14.2, 2.34, 23.43], [-12.3, 0.05, 25.66], [-14.2, 1.75, 25.92], [-12.29, 2.94, 28.66], [-14.2, 0.07, 28.87], [-12.32, 2.45, 31.44], [-14.22, 4.16, 31.44], [-4.77, 2.41, 44.46], [-8.29, 3.64, 44.09], [-6.29, 1.19, 44.09], [-3.92, 1.21, 42.79], [-5.62, 3.62, 42.8], [-7.29, 2.41, 42.82], [-4.77, 0.12, 41.19], [-6.47, 1.29, 41.2], [-8.12, 3.53, 41.2], [-5.61, 3.54, 39.65], [-3.93, 1.29, 39.66], [-7.3, 0.13, 39.67], [-4.78, 2.42, 38.09], [-8.14, 3.58, 38.09], [-6.46, 1.25, 38.1], [-3.94, 1.24, 36.59], [-5.62, 3.59, 36.58], [-7.29, 2.42, 36.56], [-4.78, 0.13, 34.94], [-6.44, 1.3, 35.0], [-8.16, 3.54, 35.01], [-5.66, 3.54, 33.49], [-3.83, 1.38, 33.6], [-7.35, 0.05, 33.41], [-14.86, 2.41, 44.46], [-3.24, 3.64, 44.09], [-1.25, 1.19, 44.09], [-14.01, 1.21, 42.79], [-0.57, 3.62, 42.8], [-2.24, 2.41, 42.82], [-14.87, 0.12, 41.19], [-1.42, 1.29, 41.2], [-3.08, 3.53, 41.2], [-0.56, 3.54, 39.65], [-14.03, 1.29, 39.66], [-2.25, 0.13, 39.67], [-14.85, 2.4, 38.08], [-3.09, 3.58, 38.1], [-1.4, 1.25, 38.1], [-14.01, 1.24, 36.55], [-0.55, 3.59, 36.57], [-2.24, 2.41, 36.59], [-14.85, 0.13, 34.92], [-1.38, 1.29, 35.04], [-3.11, 3.54, 35.06], [-0.71, 3.47, 33.62], [-13.98, 1.24, 33.31], [-2.26, 0.14, 33.51], [-9.82, 2.41, 44.46], [-13.34, 3.64, 44.09], [-11.34, 1.19, 44.09], [-8.97, 1.21, 42.79], [-10.67, 3.62, 42.8], [-12.34, 2.41, 42.82], [-9.82, 0.12, 41.19], [-11.52, 1.29, 41.2], [-13.17, 3.53, 41.2], [-10.66, 3.54, 39.65], [-8.98, 1.29, 39.66], [-12.34, 0.13, 39.67], [-9.83, 2.42, 38.07], [-13.18, 3.58, 38.07], [-11.5, 1.24, 38.07], [-8.98, 1.24, 36.56], [-10.66, 3.59, 36.55], [-12.34, 2.42, 36.55], [-9.83, 0.13, 34.91], [-11.5, 1.28, 34.98], [-13.16, 3.56, 34.98], [-10.7, 3.64, 33.23], [-8.84, 1.36, 33.63], [-12.34, 0.15, 33.46]], "largest_force_eV_per_A": 0.064}, "notes_on_the_results": {"warnings": ["The Fermi level has reached r²SCAN's own conduction band, whose carriers hold it back, so the barriers are less sure. The edges are read just behind the relaxed atoms.", "The calculated cell of GeSe differs in shape from its measured one by over 5%, so the fit and the strains may not be the real crystal's.", "The comparison with measurements ranked the pairs of endings by their works of separation less the learned potential's costs of cutting their faces, and wasn't repeated with this ranking."]}, "run_times": ["structure search with the learned potential PET-MAD and D3 (152 atoms): 253 s on 16 vCPUs (AMD EPYC).", "r²SCAN+rVV10 potentials and edges of a bulk crystal in our DFT code (8 atoms): 7 s on 16 vCPUs (AMD EPYC).", "HSE06 band edges of a bulk crystal in our DFT code (8 atoms): 10 s on 16 vCPUs (AMD EPYC).", "r²SCAN+rVV10 relaxation of a slab in our DFT code, 5 runs (72 to 152 atoms): 53 to 812 s each on 16 vCPUs (AMD EPYC).", "r²SCAN+rVV10 single point of a slab in our DFT code, 2 runs (152 atoms): 339 to 583 s each on 60 vCPUs (AMD EPYC).", "r²SCAN+rVV10 single point of a slab in our DFT code, 3 runs (72 to 80 atoms): 63 to 130 s each on 16 vCPUs (AMD EPYC, Intel Xeon).", "r²SCAN+rVV10 single points of two or three slabs that differ in their far faces, for the ranking, in our DFT code (24 to 36 atoms): 74 s on 16 vCPUs (Intel Xeon).", "HSE06 band edges of GeSe, at listed points and over the zone, in our DFT code (8 atoms): 22 s on 16 vCPUs (Intel Xeon)."]}